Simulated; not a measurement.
{"formula": "Tl2NiAs2O6", "space_group": "P-1", "property": "magnetic ground state among collinear orders", "method": {"name": "r²SCAN+U+rVV10 (U = 2.4 eV on Ni)", "program": "dft", "known_error": "On oxides and halides with a U in our tests, it told rightly whether a magnet has a net moment or is an antiferromagnet in 158 of 184, missed measured ordered moments by 0.3 μB on average, and gave an order to 10 of 11 that really have none. Its competing phases and elements may have used any of our builds. Put on one zero, their energies agreed within 0.13 meV per atom in nine of ten, but about one magnetic run in fifty ended in another state."}, "notes": ["The moments are spins alone, and a site's is that within a sphere whose radius is about 0.4 of its atom's shortest bond.", "A label such as O3 counts that element's sites, in the structure's order.", "The values with spin–orbit coupling rest on a further run, with no atom moved and the spins started along c. All the others leave it out.", "In our tests on oxides of divalent Mn or Ni, the gap in r²SCAN with a U was mostly too narrow, by up to 1.8 eV.", "With a U, an order of the d orbitals can distort a crystal far more than it really does."], "caution": "Some of these results are doubtful; see the notes after them.", "values": {"magnetic_order": "antiferromagnetic", "kind_of_order_is_decided_in_this_method": true, "net_moment_μB_per_formula_unit": 0.0, "site_moments_μB": {"Ni": [1.65, -1.65], "O3": [0.03, -0.03], "O1": [0.06, -0.06]}, "with_spin_orbit": {"sizes_of_spin_moments_μB": {"Ni": 1.65}}, "without_it_on_the_same_k_points": {"sizes_of_spin_moments_μB": {"Ni": 1.65}}, "list_of_orders": [{"order": "the ground state's order (spins opposed in none of the Ni–Ni pairs at 5.13 Å, all at 6.19 Å and all at 6.55 Å)", "energy_meV_per_magnetic_atom": -5.5}, {"order": "spins opposed in none of the Ni–Ni pairs at 5.13 Å, all at 6.19 Å and none at 6.55 Å", "energy_meV_per_magnetic_atom": -5.4}, {"order": "spins opposed in all of the Ni–Ni pairs at 5.13 Å, none at 6.19 Å and none at 6.55 Å", "energy_meV_per_magnetic_atom": -3.7}, {"order": "spins opposed in all of the Ni–Ni pairs at 5.13 Å, all at 6.19 Å and all at 6.55 Å", "energy_meV_per_magnetic_atom": -3.6}, {"order": "parallel spins", "energy_meV_per_magnetic_atom": 0}]}, "structure": {"cell": {"a": 5.131, "b": 6.192, "c": 6.551, "alpha": 111.45, "beta": 107.33, "gamma": 92.65}, "sites": [["Tl", "2i", 0.2094, 0.6976, 0.4508], ["Ni", "1a", 0, 0, 0], ["As", "2i", 0.4894, 0.2865, 0.94], ["O", "2i", 0.1685, 0.734, 0.0121], ["O", "2i", 0.2965, 0.1541, 0.6563], ["O", "2i", 0.3704, 0.202, 0.1185]], "relaxed_in": "r²SCAN+U+rVV10 (U = 2.4 eV on Ni)", "starting_structure": "a calculated one from the Alexandria database"}, "ground_state": {"method": "r²SCAN+U+rVV10", "program": "dft", "energy_above_hull_meV_per_atom": 168}, "notes_on_the_results": {"notes": ["By their coarse meshes of k-points, the list's energies can be several meV off.", "The crystal's relaxation began in space group C2/m with 11 atoms in the primitive cell, and didn't keep that symmetry.", "Spins are parallel out to 5.13 Å, and opposed in all of the Ni–Ni pairs at 6.19 Å and in all at 6.55 Å. The spins form alternating (0 1 −1) layers, 5.2 Å apart.", "This is the lowest state found from 13 collinear starts. The list's distances and energies, per Ni, are from rougher runs with fewer k-points, on the structure relaxed from parallel spins. With the two compared states relaxed and with the full k-points, this state lies 5.4 meV per Ni below parallel spins. The list leaves out further states, from −3.5 up.", "The electrons with a U may settle in several states, and this is the lowest that a search found in this cell. The orbitals with a U have less symmetry than the starting structure, and the atoms were free to follow."]}}